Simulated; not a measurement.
{"formula": "Nb3Au", "space_group": "Pm-3n", "property": "relaxed structure and ground state", "method": {"name": "optB88-vdW", "program": "VASP 6.6.1", "in_general": "The crystal is relaxed with density functional theory in VASP, a plane-wave PAW code, using optB88-vdW, a nonlocal van der Waals functional, with spin. DFT starts from a learned potential's guess (PET-MAD or PET-OMat) where that lies near the starting structure, and from the starting structure too where the guess goes far. A few collinear magnetic orders are tried wherever a moment survives, and the relaxation keeps the starting symmetry unless such an order lowers it. All this is at 0 K, for perfectly ordered crystals, without zero-point energy, spin–orbit coupling or a Hubbard U. VASP gives the energies, forces and stresses, and our own optimiser moves the atoms and the cell, with the stress corrected for the finite cutoff."}, "structure": {"cell": {"a": 5.233}, "sites": [["Nb", "6c", 0.25, 0, 0.5], ["Au", "2a", 0, 0, 0]], "relaxed_in": "optB88-vdW", "starting_structure": "a measured one from the Crystallography Open Database", "before_relaxation": {"space_group": "Pm-3n", "cell": {"a": 5.208}, "sites": [["Nb", "6c", 0.25, 0, 0.5], ["Au", "2a", 0, 0, 0]]}}, "values": {"volume_Å3_per_atom": 17.91, "density_g_per_cm3": 11.02, "formation_energy_eV_per_atom": -0.102, "band_gap_eV": 0.0, "magnetic_order": "none"}, "measured": ["Measured at an unlisted temperature: a = 5.208 Å (Flükiger et al., Physics Letters A, 1969; COD 1510254). The relaxed volume is 1.4% larger."], "notes_on_the_results": {"notes": ["Relaxed Nb₃Au: space group Pm-3n, 8 atoms in the primitive cell, 17.91 Å³ per atom, 11.02 g/cm³", "Neighbours: Nb has 10 Nb (2 at 2.62 and 8 at 3.20 Å) and 4 Au at 2.93 Å. Au has 12 Nb at 2.93 Å [icosahedron].", "Formation energy: −0.102 eV per atom, from bcc Nb (space group Im-3m) and fcc Au (space group Fm-3m).", "Magnetism: no moments. No lower state came from starting with parallel or opposed spins.", "Band gap (optB88-vdW): none, so it is a metal. The density of states at the Fermi level, averaged over about 0.1 eV, is 1.74 per eV per atom."]}, "run_times": {"this_calculation": ["VASP, optB88-vdW single point, 6 runs (8 atoms): from 45 s (256 k-points, light settings) to 2.4 min (256 k-points, spin-polarised, light settings) on 16 vCPUs, summing to 8.6 min.", "VASP, optB88-vdW single point, 3 runs (16 atoms, 128 k-points, spin-polarised, light settings): 2.5 to 5.1 min each on 32 vCPUs, summing to 12 min.", "The learned potential PET-OMat, finite-difference Hessian to precondition DFT's relaxation (8 atoms): 15 s on 4 vCPUs (AMD EPYC).", "VASP, optB88-vdW relaxation (8 atoms, 128 k-points, 3 steps): 2.7 min on 16 vCPUs (AMD EPYC).", "VASP, optB88-vdW single point with band energies (8 atoms, 500 k-points, bands at 48 k-points): 1.8 min on 16 vCPUs (AMD EPYC).", "Together these used 9.8 vCPU-hours."]}}